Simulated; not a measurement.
{"formula": "BaAg2Se2", "space_group": "I4_1/amd", "property": "orbital make-up of the electronic states", "method": {"name": "r²SCAN+rVV10, with Löwdin's projections of the states", "program": "our DFT code", "known_error": "In our tests on 61 crystals, our DFT code and VASP agreed within 0.05 eV on a centre and 1 point on a share nine times in ten, but another choice of orbitals often changes a share by 10 to 60% of itself, and typically moves a centre by 0.1 eV, or by 0.3 for an early metal's d and 0.7 for a metal's p."}, "notes": ["Our DFT code projects the states on free atoms' orbitals, made orthogonal by Löwdin's method, and our own script averages over energy, so counts and shares are approximate.", "A shell's centre is the mean energy of the middle 80% of its filled states, over all its element's atoms, and its marks are the means around their 10% and 90% points. Its count includes its share of the bonds, so a formally empty shell has one too.", "Energies are from the valence-band top, and states are counted down to −12 eV, or −17 for Ba 5p and Se 4p. A shell may have gaps between its marks, so its centre is a mean and needn't be a level. Weight in a distant band can pull a mark far out, and the centre too.", "The shares of the highest filled and the lowest empty state are means over any states that are degenerate with them. Those within 0.3 eV can differ, since a flatter band nearby can outweigh that state.", "The rest of the states lies in shells that aren't named, such as most elements' outer s, or in no orbital, as between the atoms. At the lowest empty state it is so large that the named shells are a poor description. Most metals' empty p shells aren't projected on, so their neighbours' counts and shares take in part of that weight.", "The empty d shell of Ba is projected on for the shares, and not for the counts.", "The d shell of Ba is wide enough to take in part of the neighbours' states, so its weight in the filled states can be too high.", "These states are calculated without spin–orbit coupling, which would split Ba 5p and Se 4p.", "The remaining notes are on the crystal's structure and ground state.", "r²SCAN+rVV10 puts Cu's and Ag's filled d levels too high, so such a compound's gap is typically 0.6 to 1.1 eV too narrow, and can close."], "caution": "The crystal's structure or ground state is in some doubt; see the notes after the results.", "values": {"filled_shells": {"Ag 4d": {"electrons_per_atom": 9.8, "centre_eV": -3.16, "lower_mark_eV": -4.2, "upper_mark_eV": -1.9}, "Ba 5p": {"electrons_per_atom": 6.0, "centre_eV": -12.23, "lower_mark_eV": -13.0, "upper_mark_eV": -11.3}, "Se 4p": {"electrons_per_atom": 5.1, "centre_eV": -1.76, "lower_mark_eV": -4.2, "upper_mark_eV": -0.4}}, "shares_within_0.3_eV_of_the_valence_band_top_percent": {"Se 4p": 64, "Ag 4d": 22, "Ba 5d": 2, "the rest": 12}, "shares_within_0.3_eV_of_the_conduction_band_bottom_percent": {"Ba 5d": 52, "Se 4p": 7, "Ag 4d": 4, "the rest": 37}, "shares_of_the_highest_filled_state_percent": {"Se 4p": 82, "Ag 4d": 15, "the rest": 3}, "shares_of_the_lowest_empty_state_percent": {"Se 4p": 13, "Ag 4d": 13, "Ba 5d": 12, "the rest": 62}}, "structure": {"origin_choice": 2, "cell": {"a": 6.506, "c": 13.618}, "sites": [["Ag", "8c", 0, 0, 0], ["Ba", "4b", 0, 0.25, 0.375], ["Se", "8e", 0, 0.25, 0.1384]], "relaxed_in": "r²SCAN+rVV10", "starting_structure": "a calculated one, made by putting other elements into a structure from the Materials Project or the Crystallography Open Database and relaxing it with the learned potential PET-OMat"}, "ground_state": {"method": "r²SCAN+rVV10", "program": "our DFT code", "energy_above_hull_meV_per_atom": 60, "magnetic_order": "none"}, "notes_on_the_results": {"notes": ["The highest energy at which Ba 5p holds most of the states is −12.06 eV, with no empty range between that and the next filled states.", "The remaining notes are on the crystal's structure and ground state.", "The crystal lies 60 meV per atom above another structure of this formula, one built by analogy with a form of BaAg₂Te₂, in space group Pnma."]}, "run_times": {"this_property": ["Our DFT code, r²SCAN+rVV10 single point with density of states, 2 runs (10 atoms, 5×5×5 k-mesh, 10×10×10 k-mesh for the density of states): 25 to 35 s each on 16 vCPUs (Intel Xeon).", "Of these, the runs added for the analysis of the shells (methods run: r²SCAN+rVV10) used 6.7 vCPU-minutes.", "Of these, the runs added for the analysis of the band edges (methods run: r²SCAN+rVV10) used 9.3 vCPU-minutes.", "A calculation may also rest on runs that weren't added for it."]}}